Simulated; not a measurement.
{"formula": "Fe4Ni5", "space_group": "I4/mmm", "property": "relaxed structure and formation energy", "method": {"name": "r²SCAN", "program": "dft", "known_error": "On magnetic metals in our tests, it missed measured formation enthalpies by 0.08 eV per atom and volumes by 2% on average. Its competing phases and elements may have used any of our builds. Put on one zero, their energies agreed within 0.13 meV per atom in nine of ten, but about one magnetic run in fifty ended in another state."}, "notes": ["A learned potential took the relaxation's first steps, and DFT finished it. No distortion of lower symmetry was looked for, except any that an order of spins or orbitals brings, so the crystal may be unstable against one.", "The hull is built from a list of measured and predicted phases of these elements, in the same method. Most of those were relaxed by a learned potential and then loosely by DFT, which in a few left the potential's cell as it was.", "In our tests the cohesive energies of 22 transition metals missed by 0.4 eV per atom on average, and a compound carries its elements' errors in proportion.", "The states at the Fermi level are averaged over about 0.1 eV.", "A label such as Ni1 counts that element's sites, in the structure's order.", "The formation energy is relative to ferromagnetic bcc Fe and ferromagnetic fcc Ni.", "Our list of phases has no other structure of this formula, so none was compared.", "r²SCAN puts the magnetic metals Cr, Fe and Co too low in energy beside many of their compounds, so one that has been made can seem unstable, most of all where that element is among its competing phases. In our tests, the formation energies of CoSb, Co₂P, Zr₂Co, HfCo₂, FeGe, FeSi and Cr₃Si lay about 0.1 to 0.2 eV per atom above measured ones, but those of Pt's alloys with Cr or Fe (CrPt₃, FePt, FePt₃ and Fe₃Pt) lay about as far below.", "r²SCAN can give a metal moments that are too large, or that the real one lacks, and can choose the wrong order."], "caution": "Some of these results are doubtful; see the notes after them.", "structure": {"cell": {"a": 7.621, "c": 3.467}, "sites": [["Fe", "8i", 0.3248, 0, 0], ["Ni", "2a", 0, 0, 0], ["Ni", "8h", 0.3354, 0.3354, 0]], "relaxed_in": "r²SCAN", "before_relaxation": {"source": "a calculated one from the Alexandria database", "space_group": "I4/m", "cell": {"a": 8.785, "c": 2.657}, "sites": [["Fe", "8h", 0.0299, 0.3336, 0], ["Ni", "2a", 0, 0, 0], ["Ni", "8h", 0.3192, 0.3492, 0]]}}, "values": {"formation_energy_eV_per_atom": -0.08, "energy_above_hull_meV_per_atom": 30, "cohesive_energy_eV_per_atom": 4.74, "band_gap_eV": 0.0, "states_at_fermi_level_per_eV_per_atom": 0.98, "unenhanced_sommerfeld_coefficient_mJ_per_K2_per_mol_of_atoms": 2.32, "density_g_per_cm3": 8.52, "volume_Å3_per_atom": 11.19, "magnetic_order": "ferromagnetic", "kind_of_order_is_decided_in_this_method": true, "net_moment_μB_per_formula_unit": 15.53, "dimensions_of_bonding": 3, "is_polar": false, "nearest_neighbours_Å": {"Fe–Ni": 2.46}, "neighbours": {"Fe": "7 Ni (4 at 2.46, 1 at 2.48 and 2 at 2.56 Å) and 5 Fe (4 at 2.56 and 1 at 2.67 Å) [cuboctahedron]", "Ni1": "4 Fe at 2.48 Å and 8 Ni at 2.48 Å [cuboctahedron]", "Ni2": "6 Fe (4 at 2.46 and 2 at 2.56 Å) and 6 Ni (2 at 2.48, 2 at 2.51 and 2 at 2.53 Å) [cuboctahedron]"}, "lowest_mixture_of_other_formulas": [{"formula": "FeNi", "space_group": "P4/mmm", "share_of_atoms": 0.778, "formation_energy_eV_per_atom": -0.105, "structure_is_from": "the Materials Project"}, {"formula": "FeNi3", "space_group": "Pm-3m", "share_of_atoms": 0.222, "formation_energy_eV_per_atom": -0.13, "structure_is_from": "the Materials Project"}], "energy_above_that_mixture_meV_per_atom": 30}, "notes_on_the_results": {"notes": ["The crystal's relaxation moved far from the starting structure.", "The crystal's relaxation began in space group I4/m with 9 atoms in the primitive cell, and ended within 0.03 Å of the higher symmetry of space group I4/mmm.", "The relaxed crystal is itself among the listed phases, one from Alexandria."]}, "run_times": {"relaxation_and_ground_state": ["The learned potential PET-OMat, first guess at the structure, which DFT may not use (9 atoms): 9 s on 4 vCPUs (AMD EPYC).", "r²SCAN single point, 6 runs (9 atoms): from 5 s (96 k-points, spin-polarised) to 29 s (1,029 k-points, spin-polarised) on 4 vCPUs (AMD EPYC), summing to 97 s.", "r²SCAN single point, 18 runs (spin-polarised, light settings): from 8 s (9 atoms, 625 k-points) to 64 s (18 atoms, 324 k-points) on 16 vCPUs, summing to 6.1 min.", "r²SCAN relaxation, 8 runs (spin-polarised): from 7 s (9 atoms, 375 k-points, 2 steps) to 82 s (18 atoms, 192 k-points, 11 steps) on 16 vCPUs (AMD EPYC), summing to 5.8 min.", "r²SCAN single point with band energies (9 atoms, 1,029 k-points, bands at 229 k-points, spin-polarised): 18 s on 16 vCPUs (AMD EPYC).", "Together these used 3.4 vCPU-hours."]}}